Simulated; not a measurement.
{"formula": "BiInTeS2", "space_group": "P2_1/m", "property": "point defect", "of": {"defect": "S vacancy", "site": ["S", "2e", 0.9015, 0.25, 0.5711]}, "method": {"name": "r²SCAN+rVV10 supercell at one k-point, searched from several starting structures in PBEsol, corrected for its size, and set against HSE06's band edges", "program": "VASP 6.6.1, with our DFT code for the band edges and the permittivity, and pydefect 0.10.1 for the correction", "known_error": "Seven anion vacancies' levels were 0.6 eV from measured ones on average; formation energies were 0.5 eV off for Schottky and Frenkel pairs, nearly all in halides, and a like calculation of neutral oxygen vacancies was 0.8 eV off."}, "notes": ["The remaining notes are on the crystal's structure and ground state.", "With spin–orbit coupling a gap in r²SCAN+rVV10 is usually too narrow, so it needn't be nearer the real one than the gap without."], "caution": "Some of these results are doubtful; see the notes after them.", "values": {"host_band_gap_eV": 1.61, "stable_charges": [2, 0], "further_charges_may_be_stable": true, "transition_levels": [{"charges": "+2/0", "above_valence_band_eV": 1.15, "below_conduction_band_eV": 0.46}], "formation_energy_with_fermi_level_at_valence_band_top_eV": {"+2": -1.4, "0": 0.89}, "formation_energy_with_fermi_level_in_mid_gap_eV": 0.21, "growth_for_these_energies": {"favours_the_defect": "most", "chemical_potentials_from_elements_at_0_K_eV": {"S": -0.78}, "in_equilibrium_with": ["the phases into which the crystal would decompose, in its place", "solid Bi₂Te₂S from the Materials Project", "solid Bi₄Te₃ from the Materials Project", "solid Bi₂Te₃ from the Materials Project"]}, "opposite_growth": {"chemical_potentials_from_elements_at_0_K_eV": {"S": -0.34}, "in_equilibrium_with": ["the phases into which the crystal would decompose, in its place", "elemental Te", "solid In₂S₃ from the Materials Project", "solid Bi₂Te₂S from the Materials Project", "solid BiInS₃ (structure by analogy)"], "adds_to_formation_energy_eV": 0.44}}, "structure": {"cell": {"a": 6.748, "b": 5.321, "c": 7.947, "beta": 96.66}, "sites": [["Bi", "2e", 0.2416, 0.25, 0.4084], ["In", "2e", 0.1172, 0.25, 0.8619], ["Te", "2e", 0.4946, 0.25, 0.7628], ["S", "2e", 0.9015, 0.25, 0.5711], ["S", "2e", 0.9453, 0.25, 0.1215]], "relaxed_in": "r²SCAN+rVV10", "starting_structure": "a calculated one from the Alexandria database"}, "ground_state": {"method": "r²SCAN+rVV10", "program": "our DFT code", "energy_above_hull_meV_per_atom": 110, "magnetic_order": "none"}, "notes_on_the_results": {"notes": ["Charges from +2 to 0 were calculated, in a supercell of 50 atoms whose images lie 11.0 Å apart. There, at one mean-value k-point, away from Γ, VASP relaxed eight defect structures with PBEsol, and then, with r²SCAN+rVV10, the best at each charge that the defect held. A relaxation stops, often at its first step in the second functional, once it is predicted to gain under 4 meV more in the first or 8 meV in the second, and that gain is counted. One that runs out of steps may have up to 50 meV left. The size correction (after Kumagai and Oba) uses a static permittivity of 20 to 109 by axis. Of two sites it is on the one that is lowest at a charge of +2, by 0.35 eV in PBEsol. Its other charges were started only there, and on another site its levels may differ.", "Aligned by the mean electrostatic potential, HSE06's valence-band top lies 0.21 eV below r²SCAN+rVV10's, and its conduction-band bottom 0.12 eV above r²SCAN+rVV10's, whose gap is 1.27 eV with the supercell's settings. These values leave out spin–orbit coupling, which narrows the ground state's gap by 0.12 eV. Unless it is said below, a deep level stays put while those edges move, so its depth changes by that edge's shift.", "The level (+2/0) takes more than one electron at once (negative U), and there the charge +1 lies 0.45 eV higher by a hydrogen-like estimate.", "At a charge of +2, its nearest In (at first 2.58 Å away) moves about 0.4 Å outwards, and its 3 nearest Bi (at first 2.76 to 2.84 Å away) move about 0.35 Å outwards. At a charge of 0, its nearest In (at first 2.58 Å away) moves about 0.8 Å inwards, and its 3 nearest Bi (at first 2.76 to 2.84 Å away) move by 0.2 to 0.5 Å outwards.", "These energies put the crystal 110 meV per atom above its competing phases of other formulas, so it is taken as level with them, which narrows the chemical potentials' range or fixes them.", "No run was made at a negative charge, since the search stops where PBEsol shows no level of the defect's own for more electrons, so such a state isn't ruled out.", "With the Fermi level less than 0.70 eV above the valence-band top its energy is below zero, so it would form until it had pushed the Fermi level back. No growth is in equilibrium with so unstable a crystal. Its own atoms' chemical potentials are on average 0.11 eV higher than those that are used, and one element's may be many times that, which would shift the formation energies, but not the levels.", "The remaining notes are on the crystal's structure and ground state.", "Spin–orbit coupling narrows the gap in r²SCAN+rVV10 little, if at all. In our tests on such compounds of Pb, Bi or Po, that gap was typically 20 to 30% narrower than HSE06's, which may itself be too wide."]}, "run_times": {"this_property": ["Our DFT code, r²SCAN single point, 2 runs (10 atoms): 6 s (36 k-points) and 17 s (150 k-points) on 4 vCPUs (AMD EPYC).", "Our DFT code, r²SCAN single point with band energies (10 atoms, 36 k-points, bands at 97 k-points): 9 s on 16 vCPUs (AMD EPYC).", "Our DFT code, r²SCAN single point with band energies, 4 runs (10 atoms): from 9 s (36 k-points, bands at 10 k-points) to 22 s (36 k-points, bands at 67 k-points) on 4 vCPUs, summing to 55 s.", "Our DFT code, HSE06 single point with band energies (10 atoms, 75 k-points, bands at 9 k-points): 6.4 min on 16 vCPUs (AMD EPYC).", "Our DFT code, r²SCAN DFPT Γ-point phonons, permittivity and Born charges with their ground state (10 atoms, 60 k-points, 280-point k-mesh for the density and further k-points of its own for the field's response): 98 s on 16 vCPUs (AMD EPYC).", "Our DFT code, r²SCAN DFPT Γ-point phonons with their ground state (10 atoms, 210 k-points): 56 s on 16 vCPUs (AMD EPYC).", "pydefect, finite-size charge corrections, 6 runs: 2 s each on 4 vCPUs (AMD EPYC), summing to 12 s.", "Its runs, timed or not, include those on the perfect crystal, and any on an element, but not those behind its hull of competing phases."]}}